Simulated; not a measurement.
{"formula": "Zn3V4(PO4)6", "space_group": "P-1", "property": "dielectric response", "method": {"name": "r²SCAN+U (U = 1 eV on V) finite displacements for the vibrations and the Born charges, by forces and Berry phases, and HSE06 perturbation theory for the electronic permittivity, at 0 K, in its magnetic order", "program": "dft", "known_error": "In our tests of this method on magnetic insulators in which HSE06 gave a value, most of them with a U, the electronic permittivity was typically 5% from the measured one (12 crystals, whose mean errors reached 10%), and the static one typically 7% (15, many measured at room temperature, whose mean errors reached 21%)."}, "notes": ["Perturbation theory here doesn't take r²SCAN with spin, so the electronic permittivity is HSE06's, on the same structure.", "The indices and the reflectance, at normal incidence, hold well below the gap and above the vibrations, and the polarisability is by Clausius and Mossotti's relation. A single permittivity is a mean over directions, and the single index and the reflectance follow from the mean electronic permittivity. The principal indices are listed lowest first, and the birefringence is their spread.", "Tensors have x along a and y in the plane of a and b, and a Born tensor is that of the atom at its site's listed position, with a row for each direction of the field. An element's sites are numbered in the structure's order.", "The listed frequencies are harmonic, at Γ and transverse, with each degenerate set given once. Stability away from Γ wasn't calculated.", "The remaining notes are on the crystal's structure and ground state.", "In our tests on oxides, the gap in r²SCAN with a U missed measured ones by 0.5 eV on average, and was about as often too wide as too narrow.", "r²SCAN+U can choose the wrong magnetic order, or give one to a crystal that really has none."], "values": {"static_permittivity": 9.45, "electronic_permittivity": 3.28, "ionic_permittivity": 6.18, "refractive_index": 1.81, "principal_refractive_indices": [1.783, 1.817, 1.829], "birefringence": 0.046, "reflectance_below_the_gap": 0.083, "electronic_polarisability_Å3_per_formula_unit": 42.0, "static_permittivity_tensor": [[9.37, 1.08, 0.18], [1.08, 8.93, -0.18], [0.18, -0.18, 10.1]], "electronic_permittivity_tensor": [[3.26, 0.02, -0.08], [0.02, 3.32, -0.01], [-0.08, -0.01, 3.25]], "born_charges_e": [{"site": "Zn1", "mean": 2.6, "tensor": [[2.23, -0.01, -0.13], [-0.11, 2.97, 0.16], [-0.18, -0.01, 2.59]]}, {"site": "Zn2", "mean": 2.36, "tensor": [[2.51, -0.14, -0.16], [-0.11, 2.51, -0.07], [-0.18, -0.1, 2.04]]}, {"site": "V1", "mean": 3.79, "tensor": [[4.14, 0.01, -0.33], [0.12, 3.64, 0.63], [-0.25, 0.41, 3.59]]}, {"site": "V2", "mean": 3.63, "tensor": [[3.1, 0.22, -0.12], [0.2, 3.84, -0.49], [-0.18, -0.09, 3.96]]}, {"site": "P1", "mean": 3.95, "tensor": [[4.19, -0.22, 0], [-0.35, 3.42, -0.19], [0.12, -0.24, 4.25]]}, {"site": "P2", "mean": 4.1, "tensor": [[3.78, 0.25, 0.06], [0.03, 4.4, 0.38], [0.13, 0.68, 4.11]]}, {"site": "P3", "mean": 4.3, "tensor": [[4.75, 0.06, -0.02], [0.2, 4.2, -0.25], [-0.18, -0.65, 3.95]]}, {"site": "O1", "mean": -1.88, "tensor": [[-1.95, 0.33, -0.42], [0.34, -1.68, 0.58], [-0.52, 0.64, -2.01]]}, {"site": "O2", "mean": -2.04, "tensor": [[-1.15, 0.17, 0.45], [0.05, -1.89, 0.11], [0.5, -0.05, -3.07]]}, {"site": "O3", "mean": -1.67, "tensor": [[-1.41, 0.55, 0.29], [0.51, -2.09, -0.48], [0.26, -0.48, -1.49]]}, {"site": "O4", "mean": -1.82, "tensor": [[-2.59, -0.52, 0.19], [-0.39, -1.64, -0.12], [0.19, -0.15, -1.24]]}, {"site": "O5", "mean": -1.96, "tensor": [[-1.14, 0.14, 0.08], [0.19, -2.88, -1.27], [0.1, -1.29, -1.85]]}, {"site": "O6", "mean": -1.95, "tensor": [[-1.31, -0.29, 0.46], [-0.24, -1.79, -0.43], [0.52, -0.44, -2.75]]}, {"site": "O7", "mean": -2.06, "tensor": [[-3.73, -0.01, 0.85], [-0.06, -1.08, 0.01], [0.78, 0, -1.35]]}, {"site": "O8", "mean": -1.85, "tensor": [[-1.36, 0.04, -0.2], [0, -2.41, -0.51], [-0.18, -0.19, -1.79]]}, {"site": "O9", "mean": -2.02, "tensor": [[-2.57, 0.55, -0.53], [0.48, -1.51, 0.66], [-0.58, 0.72, -1.97]]}, {"site": "O10", "mean": -2.06, "tensor": [[-2.88, 0.04, -0.74], [0.21, -1.28, 0.32], [-0.59, 0.41, -2.01]]}, {"site": "O11", "mean": -2.11, "tensor": [[-1.18, -0.39, 0.2], [-0.39, -2.87, 1.51], [0.22, 1.51, -2.28]]}, {"site": "O12", "mean": -2.02, "tensor": [[-2.33, -0.8, 0], [-0.73, -2.35, -0.47], [-0.07, -0.69, -1.4]]}], "infrared_active_frequencies_cm-1": [89, 99, 119, 131, 145, 150, 161, 178, 194, 197, 214, 229, 231, 236, 253, 259, 275, 277, 296, 309, 323, 332, 343, 362, 380, 394, 398, 427, 433, 455, 465, 489, 541, 546, 555, 560, 576, 601, 617, 625, 645, 650, 905, 923, 938, 951, 976, 997, 1010, 1022, 1066, 1103, 1154, 1200], "permittivity_that_each_adds": [0.44, 0.69, 0.1, 0.11, 0.35, 0.07, 0.13, 0.01, 0.03, 0.02, 0.09, 0.16, 0.07, 0.05, 0.12, 0.25, 0.13, 0.17, 0.1, 0.03, 0.16, 0.07, 0.15, 0.36, 0.28, 0.32, 0.15, 0.01, 0.18, 0.04, 0.02, 0.01, 0.01, 0.08, 0.02, 0.02, 0.02, 0.11, 0.05, 0.01, 0.04, 0.01, 0.17, 0.16, 0.16, 0.06, 0.06, 0.06, 0.02, 0.02, 0.04, 0.09, 0.12, 0.01], "other_optical_frequencies_cm-1": [106, 112, 115, 133, 143, 150, 171, 181, 196, 200, 213, 223, 228, 238, 248, 263, 268, 280, 287, 300, 319, 329, 355, 368, 378, 388, 395, 409, 426, 452, 465, 485, 526, 544, 566, 575, 589, 610, 616, 627, 634, 644, 923, 940, 948, 958, 974, 1004, 1008, 1013, 1070, 1091, 1170, 1212], "highest_polar_longitudinal_frequency_cm-1": 1257}, "structure": {"cell": {"a": 6.366, "b": 7.861, "c": 9.366, "alpha": 105.64, "beta": 108.58, "gamma": 101.09}, "sites": [["Zn", "1a", 0, 0, 0], ["Zn", "2i", 0.2831, 0.8129, 0.293], ["V", "2i", 0.0444, 0.7148, 0.5223], ["V", "2i", 0.3894, 0.4618, 0.1143], ["P", "2i", 0.0867, 0.5917, 0.8337], ["P", "2i", 0.2277, 0.1437, 0.7683], ["P", "2i", 0.3964, 0.2305, 0.3676], ["O", "2i", 0.0164, 0.1795, 0.6571], ["O", "2i", 0.0628, 0.5416, 0.6548], ["O", "2i", 0.1035, 0.7885, 0.9129], ["O", "2i", 0.1238, 0.5407, 0.1626], ["O", "2i", 0.2151, 0.9428, 0.708], ["O", "2i", 0.2286, 0.201, 0.9409], ["O", "2i", 0.2454, 0.2789, 0.4602], ["O", "2i", 0.2754, 0.0343, 0.2374], ["O", "2i", 0.3075, 0.5427, 0.9197], ["O", "2i", 0.3688, 0.762, 0.5059], ["O", "2i", 0.449, 0.3642, 0.2833], ["O", "2i", 0.4558, 0.2645, 0.7705]], "relaxed_in": "r²SCAN+U (U = 1 eV on V)", "starting_structure": "a measured one from the Crystallography Open Database"}, "ground_state": {"method": "r²SCAN+U", "program": "dft", "energy_above_hull_meV_per_atom": 0, "magnetic_order": "antiferromagnetic"}, "notes_on_the_results": {"notes": ["Of the 6.18 that the ions add to the mean permittivity, 0.69 comes from the vibration at 99 cm⁻¹ (kinetic energy 82% Zn). The lowest vibration that adds 0.1 or more is at 89 cm⁻¹ (91% Zn), and adds 0.44. The polar vibrations' mean frequency, weighted by what each adds and taken over inverse squares, is 177 cm⁻¹.", "The lowest optical vibration's kinetic energy is 91% Zn, and the highest one's 62% O and 37% P.", "The structure's symmetry forbids piezoelectricity.", "For comparison, the crystal was relaxed again and calculated wholly in PBEsol, with a U of 2.4 eV on V. Its volume there is the same. Its gap on the k-mesh is then 1.70 eV. That gives a mean electronic permittivity of 3.80 and a static one of 10.3, with the lowest vibration at 85 cm⁻¹. That relaxation, and any run in PBEsol with phonons or Berry phases, count in this record's times, but not in its values."]}, "run_times": {"this_property": ["r²SCAN+U finite-difference Γ-point phonons with their ground state (74 atoms, 24 k-points, spin-polarised): 3.0 h on 16 vCPUs (Intel Xeon).", "r²SCAN+U single point with Berry-phase polarisation, 112 runs (74 atoms, 45 k-points, spin-polarised): 90 s to 9.4 min each on 16 vCPUs, summing to 9.3 h.", "HSE06 single point (74 atoms, 6 k-points, spin-polarised): 56 min on 16 vCPUs (Intel Xeon).", "HSE06 DFPT permittivity and Born charges with their ground state (74 atoms, 6 k-points, further k-points of its own for the field's response, spin-polarised): 31 min on 32 vCPUs (Intel Xeon).", "PBEsol+U single point, 3 runs (74 atoms, spin-polarised): from 20 s (12 k-points) to 61 s (48 k-points) on 16 vCPUs (Intel Xeon), summing to 1.7 min.", "PBEsol+U search for the lowest filling of the orbitals (74 atoms, 4 k-points, spin-polarised, light settings): 3.0 min on 16 vCPUs (Intel Xeon).", "PBEsol+U relaxation (74 atoms, 12 k-points, spin-polarised, 6 steps): 39 s on 16 vCPUs (Intel Xeon).", "PBEsol+U single point with band energies, 2 runs (74 atoms, 48 k-points, spin-polarised): 2.0 min (bands at 61 k-points) and 2.8 min (bands at 77 k-points) on 16 vCPUs (Intel Xeon).", "PBEsol+U DFPT Γ-point phonons, permittivity and Born charges with their ground state (74 atoms, 24 k-points, further k-points of its own for the field's response, spin-polarised): 86 min on 16 vCPUs (Intel Xeon).", "Together these used 254 vCPU-hours."]}}